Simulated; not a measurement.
{"material": "SrPd5", "space_group": "P6/mmm (191)", "method": "Plane-wave PAW DFT in our DFT code, on a perfect, fully ordered crystal, which may really be disordered, or stable only at another pressure or temperature. The main method, r²SCAN, relaxed it at 0 K within its space group, and searched its primitive cell for a lower electronic or magnetic state. Its Fermi surface is in r²SCAN, PBEsol, LAK (the meta-GGA of Lebeda, Aschebrock and Kümmel), HSE06 and r²SCAN with spin–orbit coupling, all from that structure and any moments, with no further search. Spin–orbit coupling is left out unless it's named. The interpolated bands were cut into sheets at a row of energies, for a thermal mean at 295 K, and Chambers's formula was summed over the electrons' semiclassical orbits on them, without magnetic breakdown. Except in any section on phonons, the scattering isn't calculated. Every state is assumed to have either the same mean free path λ or the same relaxation time, whose size then cancels from the weak-field Hall coefficient. In r²SCAN, PBEsol, LAK, HSE06 and r²SCAN with spin–orbit coupling the sheets are the program's coarser ones, since the run with the usual ones failed. The Hall tensors for assumed scattering in r²SCAN, PBEsol, LAK, HSE06 and r²SCAN with spin–orbit coupling, at 295 K, and any bands' parts of them, come instead from further runs, in which our own code summed the weak-field limit of Chambers's formula over the sheets' triangles, with no orbits. Those sheets were cut at the usual accuracy.", "definitions": "The Hall tensor R is that of E = (R B) × J, and is negative for electrons. Its mean is a third of its trace. The Hall density is 1/|eR|, from that mean, and counts the carriers only for a single round pocket. ρλ is the resistivity times an equal path, and its mean is that of the mean conductivity. The Hall mobility is the size of the mean R over the mean resistivity, so in an anisotropic metal it mixes directions. It's left out where the anisotropy is extreme, or puts it above the mobility for every choice of axes. The ballistic conductance is per area of the named plane. x lies along a, y in the plane of a and b, and z at right angles to both.", "tests": "Our tests, as shares of a Hall tensor's largest component (or of 0.5e-10 m³/C, if that is more), for assumed scattering: in the main method, finer meshes and sheets moved about 4,000 metals' tensors at 0 K by a median 0.3%, about one in 100 by over 10%, and the worst by 56%. Our own sum over the triangles stands in for the orbits where the usual sheets failed, where ρλ differs over tenfold between directions, or where the tensors at 0 and 295 K lie very far apart. In PBEsol, VASP with BoltzTraP2 repeated 131 cells of up to 8 atoms within a median 2.5% for equal paths and 5% for equal times, though a tenth were over about 20% off, and the worst 73%. The finer settings moved the mean transverse magnetoresistance at 100 T nm by a median 0.3% of itself and up to 20%, where it's over 0.001%. HSE06's k-mesh is twice as coarse as the others', and neither it nor the phonons' meshes were tested.", "lab_check": "Our Hall coefficients missed their lab check, which was fixed beforehand for equal paths. In 15 nonmagnetic compounds at room temperature, two of them silicides and none an aluminide, the main method's differed from the measured ones by a median 59%, with one sign wrong, and 5 of 14 elements' signs were wrong too. For equal times the compounds' differed by 57%, with no sign wrong. With the phonons' own scattering they differed by 39%, with no sign wrong, in the 14 that gave a value. Most of the measurements are of films or were read off figures, and three doubtful ones were left out. Other studies of three of our worst misses, which we looked for only afterwards, differ from those used by up to tenfold and lie nearer to ours, so these figures may overstate our errors up to twofold.", "series": ["The Pd–Sr system: Hall coefficients", "Crystals in P6/mmm with 2+3 Pd and 1 X in the primitive cell: Hall coefficients", "Crystals in P6/mmm with 1 Sr and 2+3 X in the primitive cell: Hall coefficients"], "doubts": ["Some of these results are doubtful; see the notes after them."], "with_the_phonons'_scattering": "Its phonons weren't calculated, so its stability is unchecked too.", "Hall_coefficient_at_295_K_for_assumed_scattering_1e-10_m3_C": {"r²SCAN": {"equal_mean_free_paths": {"field along a": 0.258, "field along c": 2.04, "mean": 0.852}, "equal_relaxation_times": {"field along a": -1.02, "field along c": 0.742, "mean": -0.434}}, "PBEsol": {"equal_mean_free_paths": {"field along a": 0.248, "field along c": 1.77, "mean": 0.755}, "equal_relaxation_times": {"field along a": -0.624, "field along c": 0.586, "mean": -0.221}}, "LAK": {"equal_mean_free_paths": {"field along a": 0.274, "field along c": 2.25, "mean": 0.933}, "equal_relaxation_times": {"field along a": -1.76, "field along c": 0.713, "mean": -0.935}}, "HSE06": {"equal_mean_free_paths": {"field along a": 0.411, "field along c": 2.1, "mean": 0.973}, "equal_relaxation_times": {"field along a": -1.88, "field along c": 0.985, "mean": -0.927}}, "r²SCAN with spin–orbit coupling": {"equal_mean_free_paths": {"field along a": 0.27, "field along c": 2.19, "mean": 0.911}, "equal_relaxation_times": {"field along a": -1.16, "field along c": 0.697, "mean": -0.543}}}, "its_mean_for_equal_paths": {"sign": "All 5 methods with a value have it positive, though they share that assumption.", "range_across_methods_1e-10_m3_C": 0.218, "as_percent_of_their_mean_size": 25.0, "equal_times_give_the_opposite_sign_in": ["r²SCAN", "PBEsol", "LAK", "HSE06", "r²SCAN with spin–orbit coupling"]}, "by_band_in_r²SCAN_for_equal_paths": {"about": "The bands near the Fermi level, upwards in energy, but for those with next to no part. Two that a screw axis sticks together on a face of the zone count as one.", "bands": [{"percent_of_the_conductivity": 2.3, "part_of_the_mean_Hall_coefficient_1e-10_m3_C": 0.247}, {"percent_of_the_conductivity": 6.4, "part_of_the_mean_Hall_coefficient_1e-10_m3_C": 0.585}, {"percent_of_the_conductivity": 48.2, "part_of_the_mean_Hall_coefficient_1e-10_m3_C": 1.84}, {"percent_of_the_conductivity": 43.0, "part_of_the_mean_Hall_coefficient_1e-10_m3_C": -1.81}, {"percent_of_the_conductivity": 0.0, "part_of_the_mean_Hall_coefficient_1e-10_m3_C": -0.013}]}, "magnetoresistance": {"about": "The rise of the resistivity in a field, in % and to no finer than 0.001, for equal paths. It depends only on the field times the path. A mean is over fields and currents along x, y and z. These values have no lab check.", "transverse_mean": {"r²SCAN": {"100 T nm": 2.2, "1000 T nm": 45.0}, "PBEsol": {"100 T nm": 2.2, "1000 T nm": 47.0}, "LAK": {"100 T nm": 2.2, "1000 T nm": 44.0}, "HSE06": {"100 T nm": 2.3, "1000 T nm": 44.0}, "r²SCAN with spin–orbit coupling": {"100 T nm": 1.9, "1000 T nm": 44.0}}, "longitudinal_mean": {"r²SCAN": {"100 T nm": 1.1, "1000 T nm": 18.0}, "PBEsol": {"100 T nm": 1.1, "1000 T nm": 18.0}, "LAK": {"100 T nm": 1.1, "1000 T nm": 18.0}, "HSE06": {"100 T nm": 1.3, "1000 T nm": 17.0}, "r²SCAN with spin–orbit coupling": {"100 T nm": 0.92, "1000 T nm": 17.0}}, "in_r²SCAN_at_100_T_nm": {"field along x": {"current along x": 1.4, "current along y": 2.6, "current along z": 1.4}, "field along y": {"current along x": 2.6, "current along y": 1.4, "current along z": 1.4}, "field along z": {"current along x": 2.6, "current along y": 2.6, "current along z": 0.56}}}, "Fermi_surface": {"r²SCAN": {"rho_lambda_1e-16_ohm_m2": {"along a": 13.0, "along c": 7.28, "mean": 10.3}, "mean_speed_1e5_m_s": 4.55, "ballistic_conductance_1e15_S_m2": {"(0001)": 0.836, "(10-10)": 0.581, "(11-20)": 0.59, "(10-11)": 0.807}}, "PBEsol": {"rho_lambda_1e-16_ohm_m2": {"along a": 12.6, "along c": 7.16, "mean": 10.0}, "mean_speed_1e5_m_s": 4.33, "ballistic_conductance_1e15_S_m2": {"(0001)": 0.854, "(10-10)": 0.601, "(11-20)": 0.611, "(10-11)": 0.826}}, "LAK": {"rho_lambda_1e-16_ohm_m2": {"along a": 13.6, "along c": 7.51, "mean": 10.7}, "mean_speed_1e5_m_s": 4.58, "ballistic_conductance_1e15_S_m2": {"(0001)": 0.806, "(10-10)": 0.554, "(11-20)": 0.562, "(10-11)": 0.78}}, "HSE06": {"rho_lambda_1e-16_ohm_m2": {"along a": 14.4, "along c": 7.89, "mean": 11.3}, "mean_speed_1e5_m_s": 5.72, "ballistic_conductance_1e15_S_m2": {"(0001)": 0.77, "(10-10)": 0.525, "(11-20)": 0.527, "(10-11)": 0.739}}, "r²SCAN with spin–orbit coupling": {"rho_lambda_1e-16_ohm_m2": {"along a": 13.4, "along c": 7.37, "mean": 10.5}, "mean_speed_1e5_m_s": 4.41, "ballistic_conductance_1e15_S_m2": {"(0001)": 0.827, "(10-10)": 0.568, "(11-20)": 0.576, "(10-11)": 0.793}}}, "at_0_K": {"Hall_coefficient_1e-10_m3_C": {"r²SCAN": {"equal_mean_free_paths": {"field along a": 0.905, "field along c": 4.07, "mean": 1.96}, "equal_relaxation_times": {"field along a": -0.887, "field along c": 1.13, "mean": -0.216}}}, "largest_change_of_a_component_with_finer_meshes_and_sheets_in_r²SCAN": {"equal_mean_free_paths": {"1e-10_m3_C": 0.013, "percent_of_the_largest_component": 0.3}, "equal_relaxation_times": {"1e-10_m3_C": 0.007, "percent_of_the_largest_component": 0.6}}}, "copper_calculated_likewise": {"Hall_coefficient_at_295_K_1e-10_m3_C": {"with_the_phonons'_scattering": {"r²SCAN": -0.399, "PBEsol": -0.389, "RPBE": -0.477}, "equal_mean_free_paths": {"r²SCAN": -0.357, "PBEsol": -0.358, "LAK": -0.35, "HSE06": -0.375}, "equal_relaxation_times": {"r²SCAN": -0.452, "PBEsol": -0.453, "LAK": -0.444, "HSE06": -0.472}}, "transverse_magnetoresistance_at_100_T_nm_percent": {"r²SCAN": 0.027, "PBEsol": 0.027, "LAK": 0.027, "HSE06": 0.028}}, "structure_in_r²SCAN": {"conventional_cell": {"lengths_A": [5.4112, 5.4112, 4.3923], "angles_deg": [90.0, 90.0, 120.0]}, "primitive_vectors_A": [[5.4112, 0.0, 0.0], [-2.7056, 4.6862, 0.0], [0.0, 0.0, 4.3923]], "fractional_sites": [["Sr", 0.0, 0.0, 0.0], ["Pd", 0.3333, 0.6667, 0.0], ["Pd", 0.6667, 0.3333, 0.0], ["Pd", 0.5, 0.0, 0.5], ["Pd", 0.0, 0.5, 0.5], ["Pd", 0.5, 0.5, 0.5]]}, "notes_on_the_results": {"doubts": ["In HSE06 the program warned of a possible lower state, with a gap or unpaired spins, though true metals can get that warning too. None was searched for.", "The mean Hall coefficient's sign depends on the scattering: r²SCAN's for equal paths is the opposite of that for equal times, and so may be wrong.", "In r²SCAN its bands' parts of the mean Hall coefficient for equal paths nearly cancel, so unequal scattering could change even its sign."]}, "run_times": ["r²SCAN relaxation of the crystal, with a search for lower electronic states, in our DFT code (6 atoms): 66 s on 32 vCPUs (AMD EPYC).", "r²SCAN Fermi sheets at 295 K, with their orbits in a magnetic field, in our DFT code, in which at least one calculation stopped for want of memory: 27 s on 16 vCPUs (Intel Xeon).", "r²SCAN Fermi sheets at 295 K, with their orbits in a magnetic field, in our DFT code (6 atoms): 67 s on 16 vCPUs (AMD EPYC).", "r²SCAN Fermi sheets at 0 K, with their orbits in a magnetic field, in our DFT code, 2 runs (6 atoms): 28 to 51 s each on 16 vCPUs (Intel Xeon).", "PBEsol Fermi sheets at 295 K, with their orbits in a magnetic field, in our DFT code, in which at least one calculation stopped for want of memory: 65 s on 16 vCPUs (Intel Xeon).", "PBEsol Fermi sheets at 295 K, with their orbits in a magnetic field, in our DFT code (6 atoms): 66 s on 16 vCPUs (Intel Xeon).", "LAK Fermi sheets at 295 K, with their orbits in a magnetic field, in our DFT code, in which at least one calculation stopped for want of memory: 23 s on 16 vCPUs (AMD EPYC).", "LAK Fermi sheets at 295 K, with their orbits in a magnetic field, in our DFT code (6 atoms): 121 s on 16 vCPUs (Intel Xeon).", "HSE06 Fermi sheets at 295 K, with their orbits in a magnetic field, in our DFT code, in which at least one calculation stopped for want of memory: 37 s on 16 vCPUs (AMD EPYC).", "HSE06 Fermi sheets at 295 K, with their orbits in a magnetic field, in our DFT code (6 atoms): 65 s on 16 vCPUs (AMD EPYC).", "r²SCAN with spin–orbit coupling Fermi sheets at 295 K, with their orbits in a magnetic field, in our DFT code, in which at least one calculation stopped for want of memory: 175 s on 16 vCPUs (AMD EPYC 9755).", "r²SCAN with spin–orbit coupling Fermi sheets at 295 K, with their orbits in a magnetic field, in our DFT code (6 atoms): 73 s on 16 vCPUs (Intel Xeon).", "r²SCAN Fermi sheets at 295 K, for the sum over their triangles, in our DFT code (6 atoms): 331 s on 16 vCPUs (AMD EPYC).", "PBEsol Fermi sheets at 295 K, for the sum over their triangles, in our DFT code (6 atoms): 616 s on 16 vCPUs (Intel Xeon).", "LAK Fermi sheets at 295 K, for the sum over their triangles, in our DFT code (6 atoms): 444 s on 16 vCPUs (Intel Xeon).", "HSE06 Fermi sheets at 295 K, for the sum over their triangles, in our DFT code (6 atoms): 320 s on 16 vCPUs (AMD EPYC).", "r²SCAN with spin–orbit coupling Fermi sheets at 295 K, for the sum over their triangles, in our DFT code (6 atoms): 544 s on 16 vCPUs (AMD EPYC 9755)."]}